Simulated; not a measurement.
{"formula": "TiPtGe", "space_group": "F-43m", "property": "Seebeck coefficient against doping and temperature", "of": {"carriers": "electrons"}, "method": {"name": "Boltzmann equation at a constant relaxation time, on r²SCAN's bands with spin–orbit coupling", "program": "The DFT code and BoltzTraP2 26.3.1", "known_error": "In our tests on 18 doped crystals with gaps under 1 eV in r²SCAN, it missed 76 measured coefficients by 24 μV/K in the median, and nine in ten by under 100."}, "notes": ["BoltzTraP2 interpolated the bands from 106 k-points that symmetry leaves distinct, and misses further points near the edges by about 2 meV.", "Each mass is that of one parabolic band with as many electrons and the same conductivity or Seebeck coefficient. Those are of the electrons alone, and count the undoped crystal's own among them.", "While one sign of carrier conducts, the coefficient depends on how the relaxation time changes with energy, and not on its length. The second set of values has scattering in proportion to the density of states, which in doped crystals missed measurements by more, nearly always falling short, and sometimes had the wrong sign.", "Doping only moves the Fermi level in the static crystal's bands, which is crude at 10²¹ per cm³. Phonon drag and polarons are left out, and whether the crystal can be so doped or so heated isn't calculated.", "The remaining notes are on the crystal's structure and ground state.", "In an intermetallic compound, boride, carbide or silicide of a transition metal, the gap in r²SCAN can be too wide as well as too narrow.", "With spin–orbit coupling a gap in r²SCAN is usually too narrow, so it needn't be nearer the real one than the gap without."], "caution": "Some of these results are doubtful; see the notes after them.", "structure": {"cell": {"a": 5.948}, "sites": [["Ti", "4a", 0, 0, 0], ["Pt", "4c", 0.25, 0.25, 0.25], ["Ge", "4b", 0.5, 0.5, 0.5]], "relaxed_in": "r²SCAN", "starting_structure": "a calculated one from the Materials Project"}, "values": {"net_doping_per_cm3": [1e+18, 1e+19, 1e+20, 1e+21], "seebeck_coefficient_microvolt_per_K": {"300 K": [-538, -342, -161, -62], "600 K": [-657, -460, -271, -139], "900 K": [-351, -550, -369, -206]}, "seebeck_coefficient_with_scattering_by_density_of_states_microvolt_per_K": {"300 K": [-479, -284, -110, 30], "600 K": [-574, -376, -184, -18], "900 K": [-346, -441, -253, -74]}, "conductivity_over_relaxation_time_1e18_per_ohm_m_s": {"300 K": [0.043, 0.43, 4.1, 27], "600 K": [0.033, 0.33, 3.2, 23], "900 K": [0.046, 0.22, 2.1, 18]}, "undoped_seebeck_coefficient_microvolt_per_K": {"600 K": -208, "900 K": -53}, "undoped_seebeck_coefficient_with_scattering_by_density_of_states_microvolt_per_K": {"600 K": -368, "900 K": -118}, "undoped_conductivity_over_relaxation_time_1e18_per_ohm_m_s": {"600 K": 0.00098, "900 K": 0.04}, "undoped_carriers_of_each_sign_per_cm3": {"600 K": 1.8e+16, "900 K": 9.5e+17}, "fermi_level_above_the_conduction_band_bottom_eV": {"300 K": [-0.1, -0.04, 0.04, 0.19], "600 K": [-0.26, -0.14, -0.02, 0.14], "900 K": [-0.44, -0.3, -0.12, 0.08]}, "conductivity_mass_in_electron_masses": {"300 K": [0.65, 0.65, 0.68, 1.0], "600 K": [0.85, 0.85, 0.89, 1.3], "900 K": [1.3, 1.3, 1.3, 1.6]}, "seebeck_mass_in_electron_masses": {"300 K": [1.4, 1.4, 1.5, 2.1], "600 K": [1.8, 1.8, 1.9, 2.7], "900 K": [2.6, 2.6, 2.7, 3.4]}, "highest_power_factor_over_relaxation_time_1e10_W_per_m_K2_s": {"300 K": 11, "600 K": 43, "900 K": 74}, "doping_at_that_power_factor_per_cm3": {"300 K": 1e+20, "600 K": 1e+21, "900 K": 1e+21}, "seebeck_coefficient_at_that_power_factor_microvolt_per_K": {"300 K": -136, "600 K": -139, "900 K": -206}, "gap_of_these_bands_eV": 0.96}, "ground_state": {"method": "r²SCAN", "program": "dft", "energy_above_hull_meV_per_atom": 0, "magnetic_order": "none"}, "notes_on_the_results": {"notes": ["The undoped crystal's own electrons and holes change the coefficient by 10 μV/K or more up to 10¹⁹ per cm³ at 900 K, and the second set's often at heavier doping and lower temperature too. Those values hang on the gap, and on giving electrons and holes the same relaxation time.", "The bands have a gap of 0.96 eV, against a gap of 1.09 eV without spin–orbit coupling.", "Within 0.3 eV of their bottom, the conduction bands have minima at X (3 valleys), at X (3 valleys, 0.20 eV higher) and at a point near k = (0.99, 0.21, 0.21) (12 valleys, with one spin, 0.23 eV higher). Here k is in the reciprocal axes of the conventional cell. Valleys with a barrier of under 15 meV between them count as one. Where the coupling parts the spins, a valley that is named for a point may lie beside it.", "The undoped values hang on the gap, and the coefficient above all on the assumption that electrons and holes have the same relaxation time. At 600 K they hold only for a perfect crystal, since a real one's defects can outnumber so few carriers. At 300 K the gap is too wide for the sums to give them.", "The highest power factor is sought among the dopings of 10¹⁷ to 10²¹ per cm³ that give the coefficient the carriers' own sign, and leave the Fermi level within 0.5 eV of the gap. At 600 and 900 K it is still rising at one of those limits."]}, "run_times": {"this_property": ["r²SCAN+SOC single point with band energies, 3 runs (3 atoms, 6×6×6 k-mesh): from 10 s (bands at 29 k-points) to 15 s (bands at 82 k-points) on 4 vCPUs (AMD EPYC), summing to 36 s.", "BoltzTraP2, band interpolation and Boltzmann transport (3 atoms, 14 bands, 106 irreducible k-points): 22 s on 4 vCPUs (AMD EPYC).", "BoltzTraP2, band interpolation and search for valleys (3 atoms, 14 bands, 106 irreducible k-points): 7 s on 4 vCPUs (AMD EPYC).", "Together these used 4.3 vCPU-minutes."]}}